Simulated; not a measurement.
{"series": "the reactions of one O vacancy (at O122, a vacancy of O) in a stack of amorphous HfO₂ on amorphous In₃GaZn₂O₈, by the reagent", "what_changes": "the reagent", "about": "These values are gathered from the members' own records, and the series may have further members that aren't given here. A pair of members is compared in the methods that have both. The methods disagree on it if two put it in opposite orders, each by more than any stated margin, and it's otherwise too close to tell if one is within that margin. Signs are counted likewise. A percentage is null where the mean size is within the margin. Agreement between methods doesn't show that they're right.", "quantities": [{"quantity": "the barrier from the start, in eV", "methods_and_checks": [{"for": ["H that leaves", "a proton that strips its H"], "about": "Plane-wave PAW DFT, with waves that fade out about a cutoff of 510 eV and end at 561, the one k-point (¼, ¼, ¼) and 0.01 eV of Gaussian smearing. A learned potential proposed each route, and r²SCAN and HSE06 each relaxed its ends and its elastic band, unless a member's note says otherwise. The other hybrids are single points on HSE06's path, and the other functionals on r²SCAN's. Each member has its own lowest route, so the partner atoms can differ, as well as what the series changes. A route has a start and an end. Each is this route's own local minimum, with the reactants or the products side by side, and their lowest form can lie well under it. Against 10 measured activation energies of H₂'s reaction with dangling bonds and of the H's loss, with zero-point terms, HSE06 was 0.35 eV off on average (16% of their size). That missed our marks, but beat predicting no change between like cases. The others' mean misses were: HISS 0.36 eV (17%), r²SCAN 0.39 eV (18%). At the Si and Ge of a channel, its barriers counted from H₂ in the gas were on average 0.33 eV too low (21%), and its energies to free an H atom 0.48 eV too high (18%). Some of the measured barriers count from H₂ dissolved in the oxide, which could move that first error by 0.1 eV (6%) either way. Those are all in Si, SiGe, SiC or SiO₂, and no other material's, passivant's or step's energy was checked."}, {"for": ["H₂"], "about": "Plane-wave PAW DFT, with waves that fade out about a cutoff of 510 eV and end at 561, the one k-point (¼, ¼, ¼) and 0.01 eV of Gaussian smearing. A learned potential proposed each route, and r²SCAN and HSE06 each relaxed its ends and its elastic band, unless a member's note says otherwise. The other hybrids are single points on HSE06's path, and the other functionals on r²SCAN's. Each member has its own lowest route, so the partner atoms can differ, as well as what the series changes. A route has a start and an end. Each is this route's own local minimum, with the reactants or the products side by side, and their lowest form can lie well under it. A site alone was relaxed once from the clean stack's structure, with no search for lower forms. Against 10 measured activation energies of H₂'s reaction with dangling bonds and of the H's loss, with zero-point terms, HSE06 was 0.35 eV off on average (16% of their size). That missed our marks, but beat predicting no change between like cases. The others' mean misses were: HISS 0.36 eV (17%), r²SCAN 0.39 eV (18%). At the Si and Ge of a channel, its barriers counted from H₂ in the gas were on average 0.33 eV too low (21%), and its energies to free an H atom 0.48 eV too high (18%). Some of the measured barriers count from H₂ dissolved in the oxide, which could move that first error by 0.1 eV (6%) either way. Those are all in Si, SiGe, SiC or SiO₂, and no other material's, passivant's or step's energy was checked."}], "members": [{"member": "H that leaves", "note": "The step is H in the O vacancy → the vacancy + H on a nearby anion, in a cell of charge +1. In HSE06 an atom over 5 Å away moves by over 0.4 Å between the ends, so the energies may include a change in the stack itself. In r²SCAN another route's end, with the products placed otherwise, lies 0.07 eV under this one's, so the barrier from there is that much higher. The two paths differ in whether Ga17–O245, In27–O207, In27–O240 and Zn49–O99 change, so some of the functionals' spread may come from that.", "HSE06": 1.41, "HISS": 1.74, "r²SCAN": 1.31}, {"member": "H₂", "note": "The step is the O vacancy + H₂ → 2 H on its cations. In HSE06 and r²SCAN an atom over 5 Å away moves by over 0.4 Å between the ends, so the energies may include a change in the stack itself. The two paths differ in whether Ga16–Ga17 changes, so some of the functionals' spread may come from that.", "HSE06": 0.72, "HISS": 0.75, "r²SCAN": 0.67, "r²SCAN+rVV10": 0.68, "RPBE": 0.72}, {"member": "a proton that strips its H", "note": "The step is H in the O vacancy + H on a nearby anion → the vacancy + H₂, in a cell of charge +2. In HSE06 the program warned that an end may lie above its minimum, which would make the barrier from it too low. In HSE06 the end lies under 0.03 eV below the top, and so is hardly a minimum. In r²SCAN another route's end, with the products placed otherwise, lies 0.35 eV under this one's, so the barrier from there is that much higher. The two paths differ in whether In34–O209, In29–O209 and Zn48–O65 change, so some of the functionals' spread may come from that.", "HSE06": 1.5, "HISS": 1.47, "r²SCAN": 1.43}], "agreement": {"margin": 0.05, "all methods": {"on_each_member's_sign": {"agree": 3, "disagree": 0}, "on_each_pair's_order": {"agree": 2, "disagree": 1}}, "HISS against HSE06": {"on_each_member's_sign": {"agree": 3, "disagree": 0}, "on_each_pair's_order": {"agree": 2, "disagree": 1}, "mean_difference": 0.11, "mean_absolute_difference_as_percent_of_the_mean_size": 10.7, "mean_absolute_difference_in_changes_between_members_as_percent_of_their_mean_size": 46.2}, "r²SCAN against HSE06": {"on_each_member's_sign": {"agree": 3, "disagree": 0}, "on_each_pair's_order": {"agree": 3, "disagree": 0}, "mean_difference": -0.0733, "mean_absolute_difference_as_percent_of_the_mean_size": 6.1, "mean_absolute_difference_in_changes_between_members_as_percent_of_their_mean_size": 6.4}}}, {"quantity": "the reverse barrier, in eV", "methods_and_checks": [{"for": ["H that leaves", "a proton that strips its H"], "about": "Plane-wave PAW DFT, with waves that fade out about a cutoff of 510 eV and end at 561, the one k-point (¼, ¼, ¼) and 0.01 eV of Gaussian smearing. A learned potential proposed each route, and r²SCAN and HSE06 each relaxed its ends and its elastic band, unless a member's note says otherwise. The other hybrids are single points on HSE06's path, and the other functionals on r²SCAN's. Each member has its own lowest route, so the partner atoms can differ, as well as what the series changes. A route has a start and an end. Each is this route's own local minimum, with the reactants or the products side by side, and their lowest form can lie well under it. Against 10 measured activation energies of H₂'s reaction with dangling bonds and of the H's loss, with zero-point terms, HSE06 was 0.35 eV off on average (16% of their size). That missed our marks, but beat predicting no change between like cases. The others' mean misses were: HISS 0.36 eV (17%), r²SCAN 0.39 eV (18%). At the Si and Ge of a channel, its barriers counted from H₂ in the gas were on average 0.33 eV too low (21%), and its energies to free an H atom 0.48 eV too high (18%). Some of the measured barriers count from H₂ dissolved in the oxide, which could move that first error by 0.1 eV (6%) either way. Those are all in Si, SiGe, SiC or SiO₂, and no other material's, passivant's or step's energy was checked."}, {"for": ["H₂"], "about": "Plane-wave PAW DFT, with waves that fade out about a cutoff of 510 eV and end at 561, the one k-point (¼, ¼, ¼) and 0.01 eV of Gaussian smearing. A learned potential proposed each route, and r²SCAN and HSE06 each relaxed its ends and its elastic band, unless a member's note says otherwise. The other hybrids are single points on HSE06's path, and the other functionals on r²SCAN's. Each member has its own lowest route, so the partner atoms can differ, as well as what the series changes. A route has a start and an end. Each is this route's own local minimum, with the reactants or the products side by side, and their lowest form can lie well under it. A site alone was relaxed once from the clean stack's structure, with no search for lower forms. Against 10 measured activation energies of H₂'s reaction with dangling bonds and of the H's loss, with zero-point terms, HSE06 was 0.35 eV off on average (16% of their size). That missed our marks, but beat predicting no change between like cases. The others' mean misses were: HISS 0.36 eV (17%), r²SCAN 0.39 eV (18%). At the Si and Ge of a channel, its barriers counted from H₂ in the gas were on average 0.33 eV too low (21%), and its energies to free an H atom 0.48 eV too high (18%). Some of the measured barriers count from H₂ dissolved in the oxide, which could move that first error by 0.1 eV (6%) either way. Those are all in Si, SiGe, SiC or SiO₂, and no other material's, passivant's or step's energy was checked."}], "members": [{"member": "H that leaves", "note": "The step is H in the O vacancy → the vacancy + H on a nearby anion, in a cell of charge +1. In HSE06 an atom over 5 Å away moves by over 0.4 Å between the ends, so the energies may include a change in the stack itself. In r²SCAN another route's end, with the products placed otherwise, lies 0.07 eV under this one's, so the barrier from there is that much higher. The two paths differ in whether Ga17–O245, In27–O207, In27–O240 and Zn49–O99 change, so some of the functionals' spread may come from that.", "HSE06": 1.31, "HISS": 1.37, "r²SCAN": 1.2}, {"member": "H₂", "note": "The step is the O vacancy + H₂ → 2 H on its cations. In HSE06 and r²SCAN an atom over 5 Å away moves by over 0.4 Å between the ends, so the energies may include a change in the stack itself. The two paths differ in whether Ga16–Ga17 changes, so some of the functionals' spread may come from that.", "HSE06": 1.08, "HISS": 1.29, "r²SCAN": 1.02, "r²SCAN+rVV10": 1.01, "RPBE": 0.85}, {"member": "a proton that strips its H", "note": "The step is H in the O vacancy + H on a nearby anion → the vacancy + H₂, in a cell of charge +2. In HSE06 the program warned that an end may lie above its minimum, which would make the barrier from it too low. In HSE06 the end lies under 0.03 eV below the top, and so is hardly a minimum. In r²SCAN another route's end, with the products placed otherwise, lies 0.35 eV under this one's, so the barrier from there is that much higher. The two paths differ in whether In34–O209, In29–O209 and Zn48–O65 change, so some of the functionals' spread may come from that.", "HSE06": 0.02, "HISS": 0.02, "r²SCAN": 0.03}], "agreement": {"margin": 0.05, "all methods": {"on_each_member's_sign": {"agree": 2, "disagree": 0, "too_close_to_tell": 1}, "on_each_pair's_order": {"agree": 3, "disagree": 0}}, "HISS against HSE06": {"on_each_member's_sign": {"agree": 2, "disagree": 0, "too_close_to_tell": 1}, "on_each_pair's_order": {"agree": 3, "disagree": 0}, "mean_difference": 0.09, "mean_absolute_difference_as_percent_of_the_mean_size": 11.2, "mean_absolute_difference_in_changes_between_members_as_percent_of_their_mean_size": 16.3}, "r²SCAN against HSE06": {"on_each_member's_sign": {"agree": 2, "disagree": 0, "too_close_to_tell": 1}, "on_each_pair's_order": {"agree": 3, "disagree": 0}, "mean_difference": -0.0533, "mean_absolute_difference_as_percent_of_the_mean_size": 7.5, "mean_absolute_difference_in_changes_between_members_as_percent_of_their_mean_size": 9.3}}}, {"quantity": "the reaction energy, in eV", "methods_and_checks": [{"for": ["H that leaves", "a proton that strips its H"], "about": "Plane-wave PAW DFT, with waves that fade out about a cutoff of 510 eV and end at 561, the one k-point (¼, ¼, ¼) and 0.01 eV of Gaussian smearing. A learned potential proposed each route, and r²SCAN and HSE06 each relaxed its ends and its elastic band, unless a member's note says otherwise. The other hybrids are single points on HSE06's path, and the other functionals on r²SCAN's. Each member has its own lowest route, so the partner atoms can differ, as well as what the series changes. A route has a start and an end. Each is this route's own local minimum, with the reactants or the products side by side, and their lowest form can lie well under it. Against 10 measured activation energies of H₂'s reaction with dangling bonds and of the H's loss, with zero-point terms, HSE06 was 0.35 eV off on average (16% of their size). That missed our marks, but beat predicting no change between like cases. The others' mean misses were: HISS 0.36 eV (17%), r²SCAN 0.39 eV (18%). At the Si and Ge of a channel, its barriers counted from H₂ in the gas were on average 0.33 eV too low (21%), and its energies to free an H atom 0.48 eV too high (18%). Some of the measured barriers count from H₂ dissolved in the oxide, which could move that first error by 0.1 eV (6%) either way. Those are all in Si, SiGe, SiC or SiO₂, and no other material's, passivant's or step's energy was checked."}, {"for": ["H₂"], "about": "Plane-wave PAW DFT, with waves that fade out about a cutoff of 510 eV and end at 561, the one k-point (¼, ¼, ¼) and 0.01 eV of Gaussian smearing. A learned potential proposed each route, and r²SCAN and HSE06 each relaxed its ends and its elastic band, unless a member's note says otherwise. The other hybrids are single points on HSE06's path, and the other functionals on r²SCAN's. Each member has its own lowest route, so the partner atoms can differ, as well as what the series changes. A route has a start and an end. Each is this route's own local minimum, with the reactants or the products side by side, and their lowest form can lie well under it. A site alone was relaxed once from the clean stack's structure, with no search for lower forms. Against 10 measured activation energies of H₂'s reaction with dangling bonds and of the H's loss, with zero-point terms, HSE06 was 0.35 eV off on average (16% of their size). That missed our marks, but beat predicting no change between like cases. The others' mean misses were: HISS 0.36 eV (17%), r²SCAN 0.39 eV (18%). At the Si and Ge of a channel, its barriers counted from H₂ in the gas were on average 0.33 eV too low (21%), and its energies to free an H atom 0.48 eV too high (18%). Some of the measured barriers count from H₂ dissolved in the oxide, which could move that first error by 0.1 eV (6%) either way. Those are all in Si, SiGe, SiC or SiO₂, and no other material's, passivant's or step's energy was checked."}], "members": [{"member": "H that leaves", "note": "The step is H in the O vacancy → the vacancy + H on a nearby anion, in a cell of charge +1. In HSE06 an atom over 5 Å away moves by over 0.4 Å between the ends, so the energies may include a change in the stack itself. In r²SCAN another route's end, with the products placed otherwise, lies 0.07 eV under this one's, so the barrier from there is that much higher. The two paths differ in whether Ga17–O245, In27–O207, In27–O240 and Zn49–O99 change, so some of the functionals' spread may come from that.", "HSE06": 0.1, "HISS": 0.37, "r²SCAN": 0.11}, {"member": "H₂", "note": "The step is the O vacancy + H₂ → 2 H on its cations. In HSE06 and r²SCAN an atom over 5 Å away moves by over 0.4 Å between the ends, so the energies may include a change in the stack itself. The two paths differ in whether Ga16–Ga17 changes, so some of the functionals' spread may come from that.", "HSE06": -0.36, "HISS": -0.54, "r²SCAN": -0.35, "r²SCAN+rVV10": -0.33, "RPBE": -0.12}, {"member": "a proton that strips its H", "note": "The step is H in the O vacancy + H on a nearby anion → the vacancy + H₂, in a cell of charge +2. In HSE06 the program warned that an end may lie above its minimum, which would make the barrier from it too low. In HSE06 the end lies under 0.03 eV below the top, and so is hardly a minimum. In r²SCAN another route's end, with the products placed otherwise, lies 0.35 eV under this one's, so the barrier from there is that much higher. The two paths differ in whether In34–O209, In29–O209 and Zn48–O65 change, so some of the functionals' spread may come from that.", "HSE06": 1.48, "HISS": 1.45, "r²SCAN": 1.39}], "agreement": {"margin": 0.05, "all methods": {"on_each_member's_sign": {"agree": 3, "disagree": 0}, "on_each_pair's_order": {"agree": 3, "disagree": 0}}, "HISS against HSE06": {"on_each_member's_sign": {"agree": 3, "disagree": 0}, "on_each_pair's_order": {"agree": 3, "disagree": 0}, "mean_difference": 0.02, "mean_absolute_difference_as_percent_of_the_mean_size": 24.7, "mean_absolute_difference_in_changes_between_members_as_percent_of_their_mean_size": 24.5}, "r²SCAN against HSE06": {"on_each_member's_sign": {"agree": 3, "disagree": 0}, "on_each_pair's_order": {"agree": 3, "disagree": 0}, "mean_difference": -0.0233, "mean_absolute_difference_as_percent_of_the_mean_size": 5.7, "mean_absolute_difference_in_changes_between_members_as_percent_of_their_mean_size": 5.4}}}]}